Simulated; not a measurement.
{"material": "amorphous SiO₂/largely crystalline HfO₂ with an oxide layer of 50% Lu and 50% Y", "family": "dipole layers between amorphous silica and largely crystalline hafnia", "design": {"dopant": "Lu", "codopant": "Y", "share": 50}, "added_cations_1e14_per_cm2": {"Lu": 3.63, "Y": 3.63}, "method": "Learned potentials made this structure. NEP89 quenched the two films, and PET-MAD relaxed them, and then, with every mass set to 25 u, melted the middle of the stack at 5000 K, held it at 3200 K for 4.5 ps, cooled it to 1400 K in 9 ps and then to 100 K, and relaxed it. r²SCAN at 500 eV (PAW, Γ point, dipole correction) then relaxed it for up to 12 steps, towards 0.12 eV/Å. Atoms tagged 0 stayed where the potentials put them, and those tagged 2 moved as one body. The undoped stacks' and crystalline oxides' values were calculated beforehand in the DFT code, with the same PAW files. A threshold shift is the vacuum step of a blank, which is the same stack with a layer of HfO₂, less this stack's.", "check_against_measurements": "This method missed its check: for six elements, differences between mean shifts were 0.32 V off, where 0.25 was allowed and predicting no change gives 0.44. That supports a large change's direction, and not its size. The other quantities are unchecked. No measured shift was compared for Lu. Measured with Y alone, in other stacks: −0.14 V for 0.1 nm of its oxide, and −0.22 V for 0.7 nm (Zheng et al., IEEE Transactions on Electron Devices, 2022).", "limits": "There is no silicon channel, gate metal or fixed charge, and the layer was put at the interface by hand. The potentials have no explicit long-range electrostatics. PET-MAD's energies favour large dipoles more than r²SCAN's do, so it probably exaggerates differences between layers. The slab's free faces can set its gap. The melt's height is fixed by an assumed volume for each oxide, which the added thickness mostly repeats.", "note": "This is one small glass. Its step scatters from glass to glass by 0.6 to 1.2 V, depending on the layer, so only the mean of many is a prediction. A state's shares are as the DFT code divides it among the atoms, and another division would give other shares.", "zero_of_the_shifts": "The blank only adds HfO₂ to HfO₂, which should shift nothing, yet its vacuum step lies 0.26 ± 0.05 V from that of the stack with no layer, for an unknown cause. So the zero of these shifts is unsure by about that much, and those from the blank were mostly more negative than the measured ones.", "threshold_shift_of_all_cells_V": {"mean": -0.373, "standard_error": 0.077, "cells": 128, "mean_from_the_stack_with_no_layer": -0.108}, "r2SCAN": {"vacuum_step_hafnia_less_silica_eV": -2.374, "slab_gap_eV": 3.52, "highest_filled_state_shares": {"Si": 0.04, "O": 0.88, "Hf": 0.0, "Lu": 0.08, "Y": 0.0}, "lowest_empty_state_shares": {"Si": 0.0, "O": 0.4, "Hf": 0.6, "Lu": 0.0, "Y": 0.0}, "threshold_shift_V": 0.97, "largest_force_left_eV_per_angstrom": 0.095, "dopants": {"Lu": {"effective_coordination_number": 5.08, "oxygen_bond_angstrom": 2.185, "share_of_its_oxygens_on_Si": 0.61, "share_of_its_oxygens_on_Hf": 0.44}, "Y": {"effective_coordination_number": 4.93, "oxygen_bond_angstrom": 2.236, "share_of_its_oxygens_on_Si": 0.28, "share_of_its_oxygens_on_Hf": 0.78}}, "Si_O_Si_bridges": 40, "oxygens_on_one_Si": 16, "O_O_bonds": 0}, "structure_from_the_learned_potentials": {"cell_angstrom": [10.5, 10.5, 29.0], "elements": "Si O Si O O Si Si O Si O O O O Si O Si O O O O Si O Si O O Si Si Si O O O O Si O O Si O O O Si O O O Si O Si O O O O O O O Si Si O O O O O O O Si Si Si O Si O O Si O O O Hf O O O Hf Hf O Hf O O O O O O O O O O Hf O O O Hf O O O Hf O O O O O Hf O O O Hf O Hf O Hf Hf O Hf O O O O O Hf Hf O Hf Hf O O O Hf O Hf Hf O O Hf O O O Hf O Hf Hf Lu Lu O Y O O Lu Lu O O Y O O O O O O O Y Y", "tags": "00001100011011111111101000011110101011010100110101001100111000000000110012211121221212212221111111212211222122122122121112221111221221122122211111111111111111111111", "positions_angstrom": [[4.75, 7.036, 8.574], [2.42, 5.132, 5.828], [0.911, 1.338, 6.093], [9.968, 1.146, 5.324], [0.583, 9.746, 11.441], [7.307, 5.645, 9.199], [4.015, 5.354, 6.205], [6.361, 6.863, 8.784], [9.177, 10.267, 5.757], [8.286, 5.998, 10.512], [8.492, 9.44, 11.395], [8.077, 5.046, 7.926], [1.709, 2.91, 13.781], [3.482, 1.952, 10.162], [6.318, 4.738, 10.217], [9.781, 9.574, 10.494], [3.047, 3.56, 10.069], [10.058, 8.257, 9.53], [4.279, 1.153, 8.972], [1.999, 8.944, 9.373], [1.738, 4.509, 9.44], [4.184, 5.686, 7.814], [2.036, 9.905, 10.731], [8.884, 2.545, 8.038], [4.571, 6.675, 5.417], [6.017, 2.934, 6.18], [1.333, 4.062, 6.421], [5.917, 0.84, 11.478], [1.576, 8.061, 14.157], [0.83, 5.316, 17.774], [3.138, 9.446, 11.755], [9.097, 10.41, 7.397], [0.428, 6.886, 14.004], [2.568, 8.235, 5.436], [2.17, 1.022, 10.404], [8.727, 3.839, 7.065], [1.03, 5.516, 13.317], [6.644, 1.001, 9.977], [7.56, 3.459, 5.976], [10.278, 5.21, 16.487], [10.188, 4.301, 6.428], [7.272, 2.971, 14.855], [1.618, 2.688, 5.587], [0.97, 7.788, 8.789], [1.472, 6.21, 9.135], [7.071, 5.455, 11.504], [4.386, 8.223, 7.513], [6.438, 6.722, 12.272], [6.209, 0.022, 7.432], [9.688, 0.56, 9.755], [0.701, 8.116, 7.254], [10.209, 9.089, 5.236], [0.581, 4.086, 10.472], [3.115, 7.846, 14.66], [6.171, 10.5, 5.802], [0.667, 1.459, 7.692], [5.902, 9.816, 12.003], [5.076, 3.636, 13.84], [4.213, 7.238, 10.052], [5.818, 1.536, 5.341], [7.659, 10.104, 5.226], [1.819, 3.884, 7.943], [4.148, 8.184, 5.891], [5.887, 1.155, 8.542], [1.2, 8.951, 5.95], [4.926, 4.071, 5.788], [9.696, 1.158, 8.282], [5.078, 9.391, 5.301], [9.553, 7.347, 13.366], [6.579, 3.221, 13.41], [1.77, 10.483, 5.962], [5.759, 2.565, 7.751], [6.802, 0.764, 19.988], [4.353, 2.465, 23.349], [0.352, 9.468, 21.761], [4.265, 0.615, 19.643], [1.499, 2.436, 18.125], [5.593, 9.531, 19.538], [7.018, 7.715, 22.246], [6.598, 2.741, 17.906], [4.355, 5.963, 23.348], [3.209, 0.715, 23.771], [9.35, 1.014, 16.173], [5.652, 7.713, 23.719], [0.049, 3.768, 15.844], [0.354, 5.967, 21.761], [5.603, 9.467, 21.763], [3.472, 4.236, 16.182], [0.4, 4.214, 23.716], [8.129, 2.465, 21.958], [8.131, 5.965, 21.956], [2.757, 4.09, 18.061], [6.87, 9.378, 17.777], [1.607, 0.713, 20.076], [4.126, 4.021, 19.683], [5.068, 5.883, 19.708], [9.666, 0.457, 19.354], [4.265, 9.548, 17.593], [8.459, 4.215, 23.769], [0.336, 6.054, 19.642], [5.6, 2.466, 21.762], [3.211, 7.716, 23.77], [9.823, 1.794, 13.643], [6.88, 7.852, 20.11], [0.349, 2.464, 21.758], [9.604, 2.464, 23.345], [3.208, 4.216, 23.774], [3.278, 5.976, 18.584], [5.65, 4.214, 23.718], [9.607, 9.464, 23.349], [4.387, 7.883, 19.611], [9.604, 5.964, 23.346], [0.402, 0.716, 23.718], [7.81, 4.346, 18.493], [1.768, 4.215, 22.245], [2.881, 9.466, 21.959], [2.756, 0.737, 17.969], [5.603, 5.964, 21.761], [1.612, 7.667, 20.091], [1.67, 9.454, 18.099], [1.273, 4.202, 20.08], [8.461, 0.717, 23.773], [4.355, 9.465, 23.348], [7.018, 0.715, 22.247], [8.942, 5.626, 19.554], [0.412, 9.444, 19.663], [3.003, 7.925, 18.094], [6.641, 4.168, 20.159], [2.878, 2.466, 21.96], [2.882, 5.964, 21.959], [5.335, 2.355, 19.598], [5.651, 0.717, 23.72], [1.767, 0.714, 22.244], [5.66, 9.57, 15.917], [6.305, 5.85, 18.146], [8.13, 9.465, 21.965], [1.769, 7.715, 22.245], [7.281, 9.309, 14.739], [8.46, 7.712, 23.772], [0.402, 7.716, 23.717], [7.017, 4.215, 22.245], [9.157, 2.897, 18.702], [0.58, 1.943, 15.252], [0.276, 2.301, 19.683], [8.066, 0.944, 14.484], [7.801, 8.292, 12.878], [4.081, 2.342, 17.809], [7.941, 7.429, 18.275], [4.55, 1.749, 11.413], [4.207, 9.067, 14.645], [5.322, 2.936, 16.067], [4.556, 8.038, 11.902], [9.921, 7.918, 18.847], [7.495, 4.293, 12.574], [3.053, 4.613, 14.055], [5.986, 0.935, 15.822], [0.15, 6.466, 15.572], [3.742, 6.736, 13.631], [6.768, 1.742, 12.651], [3.097, 7.344, 16.214], [8.728, 5.437, 16.965], [2.118, 0.928, 16.103], [8.104, 0.976, 17.966], [0.115, 3.608, 12.478]]}, "structure_after_r2SCAN": {"cell_angstrom": [10.5, 10.5, 29.0], "elements": "Si O Si O O Si Si O Si O O O O Si O Si O O O O Si O Si O O Si Si Si O O O O Si O O Si O O O Si O O O Si O Si O O O O O O O Si Si O O O O O O O Si Si Si O Si O O Si O O O Hf O O O Hf Hf O Hf O O O O O O O O O O Hf O O O Hf O O O Hf O O O O O Hf O O O Hf O Hf O Hf Hf O Hf O O O O O Hf Hf O Hf Hf O O O Hf O Hf Hf O O Hf O O O Hf O Hf Hf Lu Lu O Y O O Lu Lu O O Y O O O O O O O Y Y", "tags": "00001100011011111111101000011110101011010100110101001100111000000000110012211121221212212221111111212211222122122122121112221111221221122122211111111111111111111111", "positions_angstrom": [[4.75, 7.036, 8.574], [2.42, 5.132, 5.828], [0.911, 1.338, 6.093], [9.968, 1.146, 5.324], [0.766, 9.745, 11.449], [7.313, 5.652, 9.177], [4.015, 5.354, 6.205], [6.361, 6.863, 8.784], [9.177, 10.267, 5.757], [8.259, 6.087, 10.498], [8.753, 9.643, 11.713], [8.077, 5.046, 7.926], [1.912, 2.517, 13.362], [3.504, 1.964, 10.168], [6.454, 4.585, 10.153], [9.916, 9.666, 10.586], [3.013, 3.578, 10.152], [10.082, 8.324, 9.614], [4.291, 1.162, 8.98], [2.032, 8.939, 9.314], [1.698, 4.523, 9.413], [4.184, 5.686, 7.814], [2.169, 9.899, 10.654], [8.884, 2.545, 8.038], [4.571, 6.675, 5.417], [6.017, 2.934, 6.18], [1.333, 4.062, 6.421], [5.975, 0.769, 11.368], [1.736, 7.724, 13.827], [0.968, 4.798, 17.237], [3.341, 9.471, 11.597], [9.097, 10.41, 7.397], [0.647, 6.516, 13.629], [2.568, 8.235, 5.436], [2.202, 1.031, 10.368], [8.727, 3.839, 7.065], [1.294, 5.155, 13.013], [6.709, 0.956, 9.902], [7.56, 3.459, 5.976], [10.408, 4.77, 15.956], [10.188, 4.301, 6.428], [7.595, 2.556, 14.652], [1.618, 2.688, 5.587], [0.97, 7.788, 8.789], [1.448, 6.216, 9.133], [7.178, 5.251, 11.463], [4.386, 8.223, 7.513], [6.458, 6.412, 12.3], [6.209, 0.022, 7.432], [9.719, 0.593, 9.783], [0.701, 8.116, 7.254], [10.209, 9.089, 5.236], [0.456, 4.037, 10.281], [3.249, 7.382, 14.317], [6.171, 10.5, 5.802], [0.667, 1.459, 7.692], [6.029, 9.746, 11.87], [5.465, 3.479, 13.586], [4.191, 7.178, 10.038], [5.818, 1.536, 5.341], [7.659, 10.104, 5.226], [1.819, 3.884, 7.943], [4.148, 8.184, 5.891], [5.887, 1.155, 8.542], [1.2, 8.951, 5.95], [4.926, 4.071, 5.788], [9.696, 1.158, 8.282], [5.078, 9.391, 5.301], [9.826, 6.94, 12.866], [6.97, 3.015, 13.255], [1.77, 10.483, 5.962], [5.759, 2.565, 7.751], [6.978, 0.273, 19.46], [4.519, 1.978, 22.789], [0.518, 8.982, 21.201], [4.433, 0.112, 19.136], [1.603, 1.94, 17.509], [5.784, 9.05, 19.0], [7.185, 7.228, 21.686], [6.738, 2.235, 17.411], [4.521, 5.476, 22.788], [3.376, 0.228, 23.211], [9.581, 0.471, 15.574], [5.818, 7.226, 23.158], [0.146, 3.376, 15.212], [0.521, 5.48, 21.2], [5.769, 8.98, 21.202], [3.595, 3.742, 15.679], [0.566, 3.728, 23.155], [8.295, 1.978, 21.397], [8.297, 5.478, 21.395], [2.9, 3.602, 17.536], [7.055, 8.917, 17.253], [1.748, 0.242, 19.525], [4.287, 3.516, 19.17], [5.23, 5.365, 19.164], [9.82, -0.024, 18.743], [4.449, 9.054, 17.116], [8.625, 3.728, 23.208], [0.477, 5.556, 19.092], [5.766, 1.979, 21.202], [3.377, 7.229, 23.21], [10.038, 1.442, 13.165], [7.086, 7.37, 19.553], [0.516, 1.977, 21.198], [9.77, 1.977, 22.785], [3.374, 3.729, 23.213], [3.427, 5.479, 18.1], [5.816, 3.727, 23.158], [9.773, 8.977, 22.789], [4.586, 7.38, 19.136], [9.77, 5.477, 22.786], [0.569, 0.229, 23.158], [7.96, 3.851, 17.93], [1.934, 3.728, 21.685], [3.047, 8.979, 21.398], [2.912, 0.242, 17.407], [5.769, 5.478, 21.201], [1.783, 7.19, 19.533], [1.819, 8.976, 17.57], [1.436, 3.695, 19.524], [8.627, 0.23, 23.213], [4.521, 8.978, 22.787], [7.184, 0.228, 21.687], [9.105, 5.099, 19.012], [0.538, 8.967, 19.098], [3.162, 7.451, 17.692], [6.814, 3.689, 19.612], [3.044, 1.979, 21.4], [3.048, 5.477, 21.398], [5.49, 1.844, 19.077], [5.817, 0.23, 23.16], [1.933, 0.227, 21.683], [5.864, 9.108, 15.442], [6.451, 5.348, 17.592], [8.296, 8.978, 21.405], [1.935, 7.228, 21.684], [7.502, 8.749, 14.347], [8.626, 7.225, 23.212], [0.568, 7.229, 23.157], [7.183, 3.728, 21.684], [9.323, 2.408, 18.088], [0.795, 1.506, 14.77], [0.42, 1.813, 19.101], [8.341, 0.396, 13.776], [8.078, 7.852, 12.501], [4.213, 1.853, 17.323], [8.099, 6.936, 17.686], [4.619, 1.724, 11.395], [4.371, 8.575, 14.217], [5.475, 2.45, 15.619], [4.684, 7.981, 11.856], [10.064, 7.403, 18.344], [7.875, 4.111, 12.422], [3.316, 4.167, 13.499], [6.142, 0.46, 15.288], [0.226, 6.123, 15.163], [3.83, 6.32, 13.244], [6.998, 1.613, 12.387], [3.236, 6.844, 15.831], [8.86, 4.981, 16.441], [2.355, 0.433, 15.552], [8.285, 0.515, 17.307], [0.197, 3.345, 12.248]]}, "run_times": ["melt and quench of 2 cells with the learned potential PET-MAD, 64 runs (164 atoms): 2,047 to 5,212 s each on 4 vCPUs (AMD EPYC, Intel Xeon).", "r²SCAN relaxation, 128 runs (164 atoms): 135 to 1,045 s each on 16 vCPUs (AMD EPYC, Intel Xeon).", "HSE06 single point, 4 runs (164 atoms): 810 to 1,024 s each on 16 vCPUs (Intel Xeon)."]}